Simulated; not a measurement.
{"material": "amorphous Al₀.₉Sr₀.₁O₁.₄₅ on Si", "family": "amorphous insulators on silicon, germanium and other cubic channels", "design": {"channel": "Si", "host": "Al", "guest": "Sr", "share": 0.1, "nitrogen": 0}, "what": "one periodic stack of amorphous Al₀.₉Sr₀.₁O₁.₄₅ and Si(001), with two interfaces", "formula": "Al48Sr5O93Si88", "method": "A stack is periodic, with two abrupt interfaces on Si(001), and has no native oxide, interlayer, hydrogen or fixed charge. The insulator has just enough extra anions to take the electrons of the faces' cut bonds. The insulator was melted and quenched between the faces by the learned potential PET-MAD, with every mass set to 25 u, under restraints that keep the channel whole, its back bonds free of anions, the anions apart and the film unpolarised. Then r²SCAN relaxed it for up to about eight steps at one k-point, with the channel's inner planes held, and lined up the two sides by the potentials at their atoms. The insulator's edges are medians over 6 cells of the glass alone, which PET-MAD quenched and r²SCAN relaxed. They are from PBE0 with 1/ε∞ of exact exchange, in one snapshot of PET-MAD's zero-point and 300 K vibrations. The channel's edges are HSE06's at r²SCAN's lattice, with the valence edge raised as spin–orbit coupling raises r²SCAN's. The code is our DFT code, but for the channel's lattice and spin–orbit shift and the glass's ε∞, which are VASP's.", "check_against_measurements": {"summary": "This method failed its check, against internal photoemission from one group on 12 channels and photoemission from seven groups on silicon. Between channels, a change in the insulator's conduction edge over the channel's valence edge was 0.68 eV off (root mean square), where 0.5 was allowed and predicting no change gives 0.70. A change of insulator was 0.69 eV off for electrons, against 0.64, and 0.87 for holes, against 0.92. Without silica, both were about twice as far off as predicting no change. Against internal photoemission, the conduction edges of insulators other than silica lay 0.5 eV too low on silicon, on average, and 0.5 eV too high on germanium. Barriers for holes were 0.7 eV too high on average, and Al₂O₃'s and HfO₂'s on silicon 0.9 to 2.3 eV too high. Nine of the alloy channels weren't compared, SiGe among them. The channel's gap, which the barrier for electrons subtracts, is unchecked, as are the density, the permittivity and the bonds.", "properties": {}}, "caveats": ["The potential feels no long-range field, and it sets where the ions near the interface end up, and so the interface's dipole. Melting eight pairs again in r²SCAN moved their mean barriers by up to 0.7 eV, and the standard errors leave that out.", "A stack has a gap if r²SCAN gives it over 0.3 eV at its one k-point. The others are averaged in, and the mean is unsound if they are the majority.", "By our own rule, a cell is partly crystallised if its cations' strongest Bragg peak is over half a perfect crystal's. Glassy ones have 0.15 to 0.4 of it, and some lie between.", "The hybrid's gaps of these glasses can miss those of real films by about 2 eV either way. Silica's is 9.9 eV against a measured 8.9 (Afanas'ev and Stesmans, 2000)."], "why_null": "On silicon, melts by this potential put the conduction edges of Al₂O₃, AlN and ZrO₂ 0.9 to 1.7 eV below those from internal photoemission, so such melts' barriers are left null where the cations are mostly Al or mostly Zr.", "against_photoemission": "This very pair wasn't compared. In the check's Al₂O₃ on Si, the insulator's conduction edge over the channel's valence edge is 1.37 eV below the median of 4 series of measurements (whose values span 0.6 eV), and the barrier for holes is 1.87 eV above the median of 6 series of measurements (whose values span 1.0 eV). This design may miss by another amount.", "this_stack": {"electron_barrier_ev": null, "hole_barrier_ev": null, "r2scan_gap_at_one_k_point_ev": 0.522}, "mean_of_all_stacks": {"electron_barrier_ev": null, "hole_barrier_ev": null, "percent_with_a_gap": 100.0}, "partly_crystallised": false, "strongest_bragg_peak_of_the_cations": 0.253, "mean_atom_of_the_channel_faces": {"bonds_to_insulator_anions": 1.938, "bonds_to_insulator_cations": 0.0, "bonds_along_the_face": 0.0, "share_with_under_four_bonds": 0.062}, "largest_force_left_ev_angstrom": 0.1, "quench_ps": 14.1, "structure_from_learned_potential": {"lattice_angstrom": [[10.88, 0.0, 0.0], [0.0, 10.88, 0.0], [0.0, 0.0, 32.216]], "sites_fractional": [["Si", 0.0144, 0.0202, 0.4252], ["Si", 0.2188, 0.2153, 0.4101], ["Si", 0.0265, 0.5339, 0.424], ["Si", 0.2402, 0.736, 0.414], ["Si", 0.5302, 0.0189, 0.4275], ["Si", 0.7268, 0.2404, 0.4265], ["Si", 0.5059, 0.5336, 0.426], ["Si", 0.7326, 0.7218, 0.4201], ["Si", 0.121, 0.3814, 0.3811], ["Si", 0.3837, 0.116, 0.3813], ["Si", 0.1187, 0.8802, 0.3799], ["Si", 0.3779, 0.6241, 0.3754], ["Si", 0.6145, 0.3784, 0.3845], ["Si", 0.8708, 0.1304, 0.3836], ["Si", 0.6284, 0.8757, 0.3819], ["Si", 0.8753, 0.6187, 0.379], ["Si", 0.9965, 0.2497, 0.3391], ["Si", 0.2494, 0.9987, 0.338], ["Si", 0.9975, 0.7508, 0.3377], ["Si", 0.2507, 0.497, 0.3368], ["Si", 0.499, 0.2528, 0.3391], ["Si", 0.7531, 0.0014, 0.3392], ["Si", 0.5032, 0.7552, 0.3372], ["Si", 0.7457, 0.4932, 0.3389], ["Si", 0.125, 0.125, 0.2955], ["Si", 0.375, 0.375, 0.2955], ["Si", 0.125, 0.625, 0.2955], ["Si", 0.375, 0.875, 0.2955], ["Si", 0.625, 0.125, 0.2955], ["Si", 0.875, 0.375, 0.2955], ["Si", 0.625, 0.625, 0.2955], ["Si", 0.875, 0.875, 0.2955], ["Si", 0.0, 0.0, 0.2533], ["Si", 0.25, 0.25, 0.2533], ["Si", 0.0, 0.5, 0.2533], ["Si", 0.25, 0.75, 0.2533], ["Si", 0.5, 0.0, 0.2533], ["Si", 0.75, 0.25, 0.2533], ["Si", 0.5, 0.5, 0.2533], ["Si", 0.75, 0.75, 0.2533], ["Si", 0.125, 0.375, 0.2111], ["Si", 0.375, 0.125, 0.2111], ["Si", 0.125, 0.875, 0.2111], ["Si", 0.375, 0.625, 0.2111], ["Si", 0.625, 0.375, 0.2111], ["Si", 0.875, 0.125, 0.2111], ["Si", 0.625, 0.875, 0.2111], ["Si", 0.875, 0.625, 0.2111], ["Si", 0.0, 0.25, 0.1689], ["Si", 0.25, 0.0, 0.1689], ["Si", 0.0, 0.75, 0.1689], ["Si", 0.25, 0.5, 0.1689], ["Si", 0.5, 0.25, 0.1689], ["Si", 0.75, 0.0, 0.1689], ["Si", 0.5, 0.75, 0.1689], ["Si", 0.75, 0.5, 0.1689], ["Si", 0.125, 0.125, 0.1266], ["Si", 0.375, 0.375, 0.1266], ["Si", 0.125, 0.625, 0.1266], ["Si", 0.375, 0.875, 0.1266], ["Si", 0.625, 0.125, 0.1266], ["Si", 0.875, 0.375, 0.1266], ["Si", 0.625, 0.625, 0.1266], ["Si", 0.875, 0.875, 0.1266], ["Si", 0.0009, 0.9995, 0.0844], ["Si", 0.2529, 0.2502, 0.083], ["Si", 0.002, 0.5021, 0.0838], ["Si", 0.2471, 0.7527, 0.0873], ["Si", 0.5075, 0.9975, 0.0838], ["Si", 0.7416, 0.2569, 0.0838], ["Si", 0.4979, 0.502, 0.0827], ["Si", 0.7497, 0.7537, 0.0825], ["Si", 0.136, 0.3846, 0.0409], ["Si", 0.3829, 0.1226, 0.0426], ["Si", 0.1292, 0.8727, 0.0436], ["Si", 0.3742, 0.6401, 0.0449], ["Si", 0.6144, 0.3784, 0.0365], ["Si", 0.8758, 0.1315, 0.0459], ["Si", 0.6369, 0.8842, 0.0372], ["Si", 0.8797, 0.6325, 0.0411], ["Si", 0.9793, 0.2778, 0.0068], ["Si", 0.2757, 0.9764, 0.0039], ["Si", 0.0247, 0.7389, 0.9981], ["Si", 0.2384, 0.5398, 0.9998], ["Si", 0.5143, 0.22, 0.9937], ["Si", 0.7491, 0.04, 0.9958], ["Si", 0.4822, 0.7766, 0.0011], ["Si", 0.7738, 0.4858, 0.0011], ["Al", 0.6323, 0.6147, 0.9293], ["O", 0.7553, 0.5248, 0.9514], ["O", 0.0391, 0.08, 0.8957], ["O", 0.0312, 0.5105, 0.5562], ["Sr", 0.8181, 0.4319, 0.5237], ["Al", 0.1717, 0.7911, 0.5383], ["O", 0.1102, 0.8544, 0.8767], ["O", 0.7825, 0.4648, 0.868], ["Al", 0.0113, 0.2703, 0.7129], ["O", 0.8464, 0.9088, 0.8816], ["Al", 0.8264, 0.9768, 0.7541], ["O", 0.5705, 0.1967, 0.7082], ["Al", 0.6974, 0.8281, 0.8778], ["O", 0.8361, 0.0833, 0.7915], ["O", 0.0187, 0.752, 0.5159], ["O", 0.787, 0.5908, 0.7521], ["O", 0.0368, 0.6719, 0.7259], ["O", 0.9371, 0.3112, 0.8157], ["O", 0.9667, 0.9649, 0.4684], ["O", 0.9967, 0.5074, 0.4727], ["Al", 0.2052, 0.8623, 0.6277], ["Al", 0.1675, 0.0049, 0.8689], ["Al", 0.2615, 0.3606, 0.6748], ["Al", 0.3725, 0.5879, 0.9158], ["Sr", 0.3576, 0.0535, 0.5769], ["O", 0.1755, 0.0214, 0.623], ["O", 0.1957, 0.0465, 0.9695], ["O", 0.4848, 0.972, 0.4722], ["O", 0.1101, 0.4031, 0.7005], ["O", 0.2867, 0.1934, 0.6798], ["O", 0.5341, 0.6904, 0.9635], ["O", 0.6328, 0.131, 0.9875], ["O", 0.0987, 0.2176, 0.7583], ["O", 0.9391, 0.8641, 0.7451], ["O", 0.454, 0.7953, 0.7726], ["Al", 0.5815, 0.2505, 0.5793], ["O", 0.5623, 0.8883, 0.8992], ["O", 0.505, 0.6677, 0.6415], ["Al", 0.1929, 0.0649, 0.7653], ["O", 0.8502, 0.2668, 0.73], ["Al", 0.3918, 0.5937, 0.5159], ["O", 0.1278, 0.4812, 0.7813], ["O", 0.8193, 0.0303, 0.952], ["O", 0.4246, 0.266, 0.5832], ["O", 0.3682, 0.9058, 0.8376], ["O", 0.5645, 0.8968, 0.6692], ["Al", 0.3975, 0.0667, 0.8182], ["O", 0.3794, 0.8794, 0.9826], ["O", 0.62, 0.8508, 0.5846], ["O", 0.8428, 0.0243, 0.6053], ["O", 0.9561, 0.2699, 0.5861], ["Al", 0.6965, 0.8871, 0.6961], ["O", 0.5186, 0.5565, 0.8958], ["O", 0.6278, 0.1289, 0.436], ["O", 0.1251, 0.1246, 0.4347], ["O", 0.1356, 0.6368, 0.4302], ["O", 0.7824, 0.0298, 0.7023], ["Al", 0.6296, 0.1631, 0.8385], ["O", 0.6122, 0.1009, 0.5681], ["O", 0.494, 0.7352, 0.5169], ["Sr", 0.915, 0.6898, 0.5958], ["O", 0.5662, 0.0298, 0.8111], ["Al", 0.346, 0.4036, 0.5956], ["O", 0.3583, 0.1074, 0.7625], ["O", 0.1928, 0.3809, 0.6184], ["O", 0.2069, 0.8795, 0.7669], ["Al", 0.5847, 0.8713, 0.7932], ["O", 0.991, 0.4029, 0.8954], ["Al", 0.3128, 0.8022, 0.7993], ["Al", 0.9049, 0.1631, 0.6224], ["Al", 0.076, 0.5899, 0.5118], ["O", 0.2119, 0.0765, 0.8218], ["O", 0.7766, 0.3059, 0.4665], ["Al", 0.8216, 0.2397, 0.7845], ["O", 0.9742, 0.8057, 0.9567], ["O", 0.1256, 0.6319, 0.984], ["O", 0.8759, 0.38, 0.9961], ["Al", 0.8829, 0.7111, 0.7349], ["Al", 0.872, 0.5563, 0.9012], ["O", 0.4008, 0.5026, 0.7992], ["Al", 0.0908, 0.3293, 0.7983], ["Al", 0.0354, 0.4051, 0.5989], ["O", 0.7783, 0.2437, 0.6496], ["O", 0.1744, 0.814, 0.6779], ["O", 0.6827, 0.3687, 0.585], ["O", 0.8043, 0.7627, 0.4609], ["Al", 0.1228, 0.149, 0.9385], ["O", 0.6917, 0.8809, 0.7519], ["O", 0.0089, 0.2275, 0.9612], ["O", 0.4579, 0.2319, 0.9474], ["Sr", 0.6228, 0.5421, 0.8234], ["Al", 0.9665, 0.8126, 0.9031], ["Al", 0.398, 0.8527, 0.4922], ["O", 0.6809, 0.2838, 0.8069], ["O", 0.1242, 0.0197, 0.7165], ["Al", 0.6538, 0.7572, 0.539], ["Al", 0.2517, 0.5118, 0.8206], ["Al", 0.1571, 0.0957, 0.6692], ["O", 0.2304, 0.6805, 0.8233], ["O", 0.5333, 0.5629, 0.7183], ["Al", 0.5166, 0.8169, 0.6246], ["O", 0.0024, 0.6567, 0.8887], ["O", 0.3658, 0.8669, 0.6193], ["Al", 0.867, 0.3298, 0.8657], ["Al", 0.4007, 0.5014, 0.7454], ["O", 0.3906, 0.5079, 0.5599], ["O", 0.1258, 0.7832, 0.5896], ["O", 0.3174, 0.5071, 0.9586], ["O", 0.7723, 0.737, 0.6905], ["Al", 0.7216, 0.9834, 0.5734], ["O", 0.2826, 0.9009, 0.5268], ["Sr", 0.3851, 0.7803, 0.7016], ["O", 0.2304, 0.6476, 0.5163], ["O", 0.283, 0.5911, 0.7237], ["O", 0.6794, 0.4878, 0.6645], ["Al", 0.1317, 0.5434, 0.7308], ["O", 0.3199, 0.7416, 0.9032], ["O", 0.3975, 0.4287, 0.6484], ["O", 0.6232, 0.6266, 0.434], ["O", 0.6598, 0.7776, 0.8283], ["O", 0.9126, 0.4782, 0.6279], ["O", 0.7728, 0.8876, 0.5304], ["O", 0.1964, 0.3534, 0.838], ["O", 0.236, 0.5328, 0.8824], ["Al", 0.0993, 0.849, 0.7248], ["Al", 0.5177, 0.5251, 0.6615], ["O", 0.3227, 0.79, 0.4504], ["Al", 0.8935, 0.8461, 0.495], ["O", 0.7536, 0.6911, 0.9018], ["Al", 0.8685, 0.0619, 0.9022], ["Al", 0.3753, 0.1811, 0.9053], ["Al", 0.4147, 0.2036, 0.7204], ["O", 0.2256, 0.2561, 0.9132], ["Al", 0.4045, 0.883, 0.8928], ["Al", 0.1733, 0.6986, 0.8758], ["Al", 0.7266, 0.1856, 0.6979], ["Al", 0.1531, 0.3867, 0.8898], ["O", 0.0179, 0.1841, 0.6661], ["O", 0.464, 0.1788, 0.8574], ["O", 0.3631, 0.3579, 0.7246], ["O", 0.7837, 0.1812, 0.8751], ["O", 0.3106, 0.0265, 0.8995], ["O", 0.75, 0.6357, 0.5471], ["Al", 0.7725, 0.3986, 0.6298], ["O", 0.4344, 0.5163, 0.4695], ["Al", 0.6955, 0.5918, 0.708]]}, "structure_after_r2scan": {"lattice_angstrom": [[10.88, 0.0, 0.0], [0.0, 10.88, 0.0], [0.0, 0.0, 32.216]], "sites_fractional": [["Si", 0.0129, 0.0151, 0.4245], ["Si", 0.2141, 0.2082, 0.4083], ["Si", 0.0245, 0.5288, 0.4226], ["Si", 0.2368, 0.7312, 0.4136], ["Si", 0.5292, 0.0144, 0.4276], ["Si", 0.7251, 0.2348, 0.4257], ["Si", 0.5056, 0.5279, 0.4249], ["Si", 0.7301, 0.7171, 0.4195], ["Si", 0.1203, 0.3784, 0.3801], ["Si", 0.3842, 0.1133, 0.3814], ["Si", 0.1182, 0.8771, 0.3799], ["Si", 0.3764, 0.6216, 0.3756], ["Si", 0.6146, 0.3745, 0.3845], ["Si", 0.8695, 0.1264, 0.3837], ["Si", 0.6272, 0.8731, 0.3822], ["Si", 0.8739, 0.6165, 0.3786], ["Si", 0.9941, 0.2459, 0.3387], ["Si", 0.2474, 0.9972, 0.3379], ["Si", 0.9965, 0.749, 0.3375], ["Si", 0.2502, 0.4959, 0.3363], ["Si", 0.4981, 0.2514, 0.3387], ["Si", 0.7514, 0.9992, 0.339], ["Si", 0.5017, 0.7533, 0.3373], ["Si", 0.7441, 0.4916, 0.3385], ["Si", 0.125, 0.125, 0.2955], ["Si", 0.375, 0.375, 0.2955], ["Si", 0.125, 0.625, 0.2955], ["Si", 0.375, 0.875, 0.2955], ["Si", 0.625, 0.125, 0.2955], ["Si", 0.875, 0.375, 0.2955], ["Si", 0.625, 0.625, 0.2955], ["Si", 0.875, 0.875, 0.2955], ["Si", 0.0, 0.0, 0.2533], ["Si", 0.25, 0.25, 0.2533], ["Si", 0.0, 0.5, 0.2533], ["Si", 0.25, 0.75, 0.2533], ["Si", 0.5, 0.0, 0.2533], ["Si", 0.75, 0.25, 0.2533], ["Si", 0.5, 0.5, 0.2533], ["Si", 0.75, 0.75, 0.2533], ["Si", 0.125, 0.375, 0.2111], ["Si", 0.375, 0.125, 0.2111], ["Si", 0.125, 0.875, 0.2111], ["Si", 0.375, 0.625, 0.2111], ["Si", 0.625, 0.375, 0.2111], ["Si", 0.875, 0.125, 0.2111], ["Si", 0.625, 0.875, 0.2111], ["Si", 0.875, 0.625, 0.2111], ["Si", 0.0, 0.25, 0.1689], ["Si", 0.25, 0.0, 0.1689], ["Si", 0.0, 0.75, 0.1689], ["Si", 0.25, 0.5, 0.1689], ["Si", 0.5, 0.25, 0.1689], ["Si", 0.75, 0.0, 0.1689], ["Si", 0.5, 0.75, 0.1689], ["Si", 0.75, 0.5, 0.1689], ["Si", 0.125, 0.125, 0.1266], ["Si", 0.375, 0.375, 0.1266], ["Si", 0.125, 0.625, 0.1266], ["Si", 0.375, 0.875, 0.1266], ["Si", 0.625, 0.125, 0.1266], ["Si", 0.875, 0.375, 0.1266], ["Si", 0.625, 0.625, 0.1266], ["Si", 0.875, 0.875, 0.1266], ["Si", 0.0009, 0.9992, 0.0847], ["Si", 0.2527, 0.2493, 0.0834], ["Si", 0.0017, 0.5014, 0.0839], ["Si", 0.247, 0.7517, 0.0872], ["Si", 0.5071, 0.9975, 0.0841], ["Si", 0.7413, 0.2558, 0.0838], ["Si", 0.4988, 0.5003, 0.0828], ["Si", 0.7499, 0.7525, 0.0827], ["Si", 0.1343, 0.3815, 0.0411], ["Si", 0.3798, 0.12, 0.0427], ["Si", 0.1256, 0.8702, 0.0435], ["Si", 0.373, 0.6354, 0.0452], ["Si", 0.6121, 0.3748, 0.0358], ["Si", 0.8745, 0.1292, 0.0461], ["Si", 0.6358, 0.8825, 0.0378], ["Si", 0.8773, 0.6293, 0.0408], ["Si", 0.9791, 0.2737, 0.007], ["Si", 0.2749, 0.9707, 0.0046], ["Si", 0.023, 0.7342, 0.9985], ["Si", 0.2361, 0.5354, 0.0007], ["Si", 0.5114, 0.2141, 0.9939], ["Si", 0.7468, 0.0365, 0.9968], ["Si", 0.4814, 0.7725, 0.0027], ["Si", 0.7743, 0.4797, 0.0013], ["Al", 0.6224, 0.6064, 0.9303], ["O", 0.7514, 0.5199, 0.9513], ["O", 0.0335, 0.0639, 0.896], ["O", 0.0317, 0.4989, 0.5543], ["Sr", 0.8181, 0.4229, 0.5217], ["Al", 0.1714, 0.7783, 0.5367], ["O", 0.1021, 0.8385, 0.8748], ["O", 0.7794, 0.45, 0.8678], ["Al", 0.0078, 0.2552, 0.7112], ["O", 0.8387, 0.8951, 0.8823], ["Al", 0.8231, 0.9616, 0.7517], ["O", 0.5686, 0.1809, 0.7069], ["Al", 0.6894, 0.8167, 0.8763], ["O", 0.8328, 0.0673, 0.7893], ["O", 0.0184, 0.741, 0.5143], ["O", 0.7845, 0.5758, 0.7504], ["O", 0.0337, 0.6556, 0.7237], ["O", 0.931, 0.297, 0.8138], ["O", 0.9664, 0.9576, 0.4677], ["O", 0.9946, 0.4964, 0.4712], ["Al", 0.203, 0.8477, 0.6258], ["Al", 0.1603, 0.9896, 0.8677], ["Al", 0.2599, 0.3452, 0.6728], ["Al", 0.361, 0.5731, 0.9148], ["Sr", 0.3557, 0.0412, 0.5756], ["O", 0.1748, 0.0068, 0.6216], ["O", 0.1981, 0.0369, 0.9686], ["O", 0.4837, 0.9656, 0.4724], ["O", 0.1079, 0.3869, 0.6985], ["O", 0.2848, 0.1779, 0.6783], ["O", 0.5358, 0.6872, 0.9655], ["O", 0.6327, 0.1292, 0.9876], ["O", 0.0942, 0.2038, 0.7569], ["O", 0.9353, 0.8481, 0.7427], ["O", 0.4492, 0.7785, 0.7712], ["Al", 0.5792, 0.2385, 0.5764], ["O", 0.5538, 0.8744, 0.8975], ["O", 0.505, 0.6526, 0.6399], ["Al", 0.1885, 0.0519, 0.7639], ["O", 0.8466, 0.2511, 0.7285], ["Al", 0.392, 0.5838, 0.5148], ["O", 0.1225, 0.467, 0.7794], ["O", 0.8145, 0.0219, 0.9526], ["O", 0.4227, 0.2544, 0.5806], ["O", 0.3624, 0.8893, 0.8359], ["O", 0.5606, 0.8809, 0.6674], ["Al", 0.3917, 0.0505, 0.8171], ["O", 0.3784, 0.8732, 0.9839], ["O", 0.6191, 0.8386, 0.5831], ["O", 0.8419, 0.0111, 0.6043], ["O", 0.9581, 0.2558, 0.5847], ["Al", 0.6929, 0.8717, 0.694], ["O", 0.51, 0.546, 0.8969], ["O", 0.6251, 0.1249, 0.437], ["O", 0.1233, 0.1209, 0.435], ["O", 0.1321, 0.6327, 0.4309], ["O", 0.7791, 0.0142, 0.7001], ["Al", 0.6234, 0.1476, 0.8373], ["O", 0.6104, 0.0882, 0.5675], ["O", 0.4942, 0.7258, 0.516], ["Sr", 0.9143, 0.676, 0.5939], ["O", 0.5607, 0.0142, 0.8096], ["Al", 0.3446, 0.392, 0.5936], ["O", 0.3539, 0.0936, 0.7614], ["O", 0.1916, 0.3688, 0.6166], ["O", 0.2027, 0.8616, 0.7651], ["Al", 0.5799, 0.8564, 0.791], ["O", 0.9915, 0.3745, 0.8931], ["Al", 0.3074, 0.7853, 0.7978], ["Al", 0.9052, 0.1495, 0.6207], ["Al", 0.0756, 0.5791, 0.5096], ["O", 0.2054, 0.0596, 0.8204], ["O", 0.7749, 0.2969, 0.4666], ["Al", 0.8163, 0.2237, 0.783], ["O", 0.9716, 0.7975, 0.9564], ["O", 0.1252, 0.6288, 0.9846], ["O", 0.8787, 0.3773, 0.9938], ["Al", 0.8803, 0.6949, 0.7323], ["Al", 0.855, 0.5504, 0.9014], ["O", 0.3967, 0.4891, 0.7974], ["Al", 0.0849, 0.3156, 0.7968], ["Al", 0.0347, 0.3925, 0.5965], ["O", 0.7797, 0.2308, 0.6481], ["O", 0.1704, 0.7999, 0.676], ["O", 0.6809, 0.3554, 0.5835], ["O", 0.8002, 0.7534, 0.4614], ["Al", 0.1193, 0.1358, 0.938], ["O", 0.6871, 0.8669, 0.7498], ["O", 0.0114, 0.2162, 0.9628], ["O", 0.4523, 0.2189, 0.9474], ["Sr", 0.6181, 0.5308, 0.8238], ["Al", 0.9613, 0.8006, 0.9029], ["Al", 0.3982, 0.8439, 0.4913], ["O", 0.6756, 0.2667, 0.8055], ["O", 0.1226, 0.0049, 0.7152], ["Al", 0.6546, 0.7466, 0.537], ["Al", 0.2471, 0.4963, 0.8186], ["Al", 0.1553, 0.0803, 0.6678], ["O", 0.2247, 0.6641, 0.8223], ["O", 0.5306, 0.5469, 0.7162], ["Al", 0.5147, 0.8013, 0.6224], ["O", 0.9912, 0.642, 0.8894], ["O", 0.3636, 0.8506, 0.6177], ["Al", 0.8646, 0.3152, 0.8648], ["Al", 0.3981, 0.4865, 0.7434], ["O", 0.3923, 0.4987, 0.5592], ["O", 0.1237, 0.769, 0.5879], ["O", 0.311, 0.4976, 0.959], ["O", 0.7684, 0.7213, 0.6888], ["Al", 0.7208, 0.9712, 0.5721], ["O", 0.2829, 0.8888, 0.5267], ["Sr", 0.381, 0.7654, 0.6995], ["O", 0.2301, 0.6348, 0.5156], ["O", 0.2798, 0.5751, 0.7217], ["O", 0.6784, 0.4718, 0.6631], ["Al", 0.1285, 0.5275, 0.7286], ["O", 0.3106, 0.7269, 0.9021], ["O", 0.396, 0.4135, 0.6467], ["O", 0.6207, 0.6226, 0.434], ["O", 0.6551, 0.7649, 0.8267], ["O", 0.9117, 0.4645, 0.6256], ["O", 0.7738, 0.8766, 0.5296], ["O", 0.1946, 0.3384, 0.8354], ["O", 0.2282, 0.5165, 0.8813], ["Al", 0.0962, 0.8344, 0.723], ["Al", 0.5171, 0.5093, 0.6591], ["O", 0.3187, 0.7813, 0.4509], ["Al", 0.894, 0.8371, 0.4936], ["O", 0.7402, 0.6779, 0.8997], ["Al", 0.8623, 0.0489, 0.9024], ["Al", 0.3719, 0.1627, 0.9053], ["Al", 0.4122, 0.1886, 0.7189], ["O", 0.2233, 0.2379, 0.9109], ["Al", 0.3964, 0.8671, 0.891], ["Al", 0.1645, 0.6825, 0.8746], ["Al", 0.7244, 0.1704, 0.6955], ["Al", 0.1503, 0.3667, 0.8875], ["O", 0.0159, 0.1677, 0.6649], ["O", 0.4596, 0.1611, 0.8569], ["O", 0.3604, 0.3427, 0.723], ["O", 0.7784, 0.1661, 0.8739], ["O", 0.3048, 0.0094, 0.8978], ["O", 0.7487, 0.6247, 0.5471], ["Al", 0.7721, 0.3847, 0.6278], ["O", 0.436, 0.5059, 0.4689], ["Al", 0.6925, 0.5755, 0.7065]]}, "definitions": "The barrier for holes is the channel's valence edge less the insulator's, and that for electrons is the insulator's conduction edge less the channel's. By our own rule, the glass's valence edge passes over one filled level for every 20 anions, which in oxides usually puts it 0.2 to 0.7 eV under the highest, and with nitrogen can put it further. Its conduction edge passes over up to as many empty levels that are spread over fewer than ten atoms.", "run_times": ["r²SCAN and HSE06 on the channel's crystal in our DFT code (8 atoms): 26 s on 16 vCPUs (Intel Xeon).", "melt, quench and vibrations of the glass with PET-MAD, 6 runs (120 atoms): 1,367 to 4,129 s each on 4 vCPUs (AMD EPYC, Intel Xeon).", "r²SCAN relaxation of the glass in our DFT code, 6 runs (120 atoms): 89 to 369 s each on 16 vCPUs (AMD EPYC, Intel Xeon).", "levels of the glass in our DFT code, once with HSE06 and twice with dielectric-dependent PBE0, 6 runs (120 atoms): 145 to 418 s each on 16 vCPUs (AMD EPYC, Intel Xeon).", "melt and quench of the insulator on the channel with PET-MAD, 10 runs (234 atoms): 518 to 1,430 s each on 16 vCPUs (AMD EPYC, Intel Xeon).", "r²SCAN relaxation of the stack in our DFT code, 10 runs (234 atoms): 110 to 267 s each on 16 vCPUs (Intel Xeon)."]}